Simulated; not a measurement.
{"material": "amorphous SiO₂/largely crystalline HfO₂ with an oxide layer of 50% Li and 50% Ti", "family": "dipole layers between amorphous silica and largely crystalline hafnia", "design": {"dopant": "Li", "codopant": "Ti", "share": 50}, "added_cations_1e14_per_cm2": {"Li": 3.63, "Ti": 3.63}, "method": "Learned potentials made this structure. NEP89 quenched the two films, and PET-MAD relaxed them, and then, with every mass set to 25 u, melted the middle of the stack at 5000 K, held it at 3200 K for 4.5 ps, cooled it to 1400 K in 9 ps and then to 100 K, and relaxed it. r²SCAN at 500 eV (PAW, Γ point, dipole correction) then relaxed it for up to 12 steps, towards 0.12 eV/Å. Atoms tagged 0 stayed where the potentials put them, and those tagged 2 moved as one body. The undoped stacks' and crystalline oxides' values were calculated beforehand in the DFT code, with the same PAW files. A threshold shift is the vacuum step of a blank, which is the same stack with a layer of HfO₂, less this stack's.", "check_against_measurements": "This method missed its check: for six elements, differences between mean shifts were 0.32 V off, where 0.25 was allowed and predicting no change gives 0.44. That supports a large change's direction, and not its size. The other quantities are unchecked. No measured shift was compared for Li. Measured with Ti alone, in other stacks: about +0.25 V for 1 nm of its oxide (Maeng et al., Applied Physics Letters 96, 082905, 2010).", "limits": "There is no silicon channel, gate metal or fixed charge, and the layer was put at the interface by hand. The potentials have no explicit long-range electrostatics. PET-MAD's energies favour large dipoles more than r²SCAN's do, so it probably exaggerates differences between layers. The slab's free faces can set its gap. The melt's height is fixed by an assumed volume for each oxide, which the added thickness mostly repeats.", "note": "This is one small glass. Its step scatters from glass to glass by 0.6 to 1.2 V, depending on the layer, so only the mean of many is a prediction. A state's shares are as the DFT code divides it among the atoms, and another division would give other shares.", "zero_of_the_shifts": "The blank only adds HfO₂ to HfO₂, which should shift nothing, yet its vacuum step lies 0.26 ± 0.05 V from that of the stack with no layer, for an unknown cause. So the zero of these shifts is unsure by about that much, and those from the blank were mostly more negative than the measured ones.", "threshold_shift_of_all_cells_V": {"mean": -0.652, "standard_error": 0.075, "cells": 128, "mean_from_the_stack_with_no_layer": -0.387}, "r2SCAN": {"vacuum_step_hafnia_less_silica_eV": -0.426, "slab_gap_eV": 3.573, "highest_filled_state_shares": {"O": 0.94, "Si": 0.04, "Hf": 0.0, "Li": 0.02, "Ti": 0.0}, "lowest_empty_state_shares": {"O": 0.19, "Si": 0.01, "Hf": 0.02, "Li": 0.0, "Ti": 0.78}, "threshold_shift_V": -1.162, "largest_force_left_eV_per_angstrom": 0.102, "dopants": {"Li": {"effective_coordination_number": 2.82, "oxygen_bond_angstrom": 1.966, "share_of_its_oxygens_on_Si": 0.6, "share_of_its_oxygens_on_Hf": 0.2}, "Ti": {"effective_coordination_number": 4.22, "oxygen_bond_angstrom": 1.863, "share_of_its_oxygens_on_Si": 0.27, "share_of_its_oxygens_on_Hf": 0.53}}, "Si_O_Si_bridges": 45, "oxygens_on_one_Si": 6, "O_O_bonds": 0}, "structure_from_the_learned_potentials": {"cell_angstrom": [10.5, 10.5, 28.0], "elements": "O Si O O Si O O O O O O O Si Si O O Si Si O O Si O O O O O O Si Si O Si Si O Si Si Si O Si O O O Si Si O O O O O Si Si O O Si Si O O O O O O Si O O O O Si O O O O Si O O O O Hf O O Hf O O O O O O O Hf O O O O O O Hf O O O O Hf O O O Hf Hf O O Hf Hf O O O O O O O O Hf O Hf O Hf Hf O Hf O Hf O Hf O Hf Hf O Hf O O Hf O Hf Hf O O Hf O Hf Li O Li O O O O O O Li O Li Ti Ti Ti O Ti O", "tags": "111010100010011100000100100111111011000101011111000100100001010010110010122222112211112221212122112212111122211111121222122221212111212122211211111111111111111111", "positions_angstrom": [[2.255, 5.216, 10.019], [1.674, 8.127, 12.923], [0.017, 1.683, 10.267], [10.174, 3.996, 5.157], [4.689, 2.183, 11.164], [6.128, 1.006, 5.635], [5.702, 1.486, 10.126], [4.032, 7.667, 8.258], [0.287, 7.834, 7.473], [8.171, 8.088, 7.822], [3.567, 1.025, 11.485], [9.475, 1.37, 5.548], [5.433, 10.312, 6.529], [3.044, 3.971, 9.381], [9.76, 8.715, 9.846], [9.226, 0.129, 11.688], [9.619, 8.668, 8.223], [2.504, 10.096, 6.791], [2.319, 4.42, 5.535], [2.261, 8.677, 5.989], [0.765, 8.012, 5.928], [6.824, 6.879, 9.905], [1.303, 0.606, 6.418], [10.314, 9.224, 5.318], [8.016, 8.5, 11.91], [5.412, 8.695, 6.212], [7.575, 3.194, 5.459], [2.757, 6.512, 10.815], [4.06, 9.981, 11.772], [4.216, 3.5, 10.352], [6.69, 8.864, 12.842], [8.964, 1.438, 10.761], [10.215, 4.215, 9.778], [4.936, 7.294, 6.954], [5.945, 6.44, 11.254], [0.674, 3.161, 10.576], [6.409, 2.52, 7.761], [6.594, 1.3, 8.822], [6.242, 6.45, 7.401], [1.923, 2.805, 9.492], [8.523, 5.543, 8.381], [9.454, 9.05, 11.439], [10.264, 0.127, 6.202], [8.088, 1.131, 9.415], [1.142, 3.452, 12.094], [2.86, 9.207, 12.539], [5.874, 7.489, 12.545], [5.546, 9.997, 12.409], [9.132, 2.937, 5.865], [0.816, 5.0, 5.789], [6.099, 10.469, 8.012], [2.174, 7.807, 9.997], [6.217, 2.586, 6.136], [9.75, 4.507, 8.255], [2.058, 6.684, 12.24], [9.269, 3.171, 7.47], [0.504, 5.069, 7.387], [4.152, 6.164, 6.078], [0.719, 6.55, 5.225], [4.278, 9.353, 10.282], [3.755, 4.588, 6.308], [4.358, 6.476, 10.777], [2.544, 9.824, 8.383], [3.454, 4.271, 7.872], [0.233, 8.59, 12.316], [7.463, 6.754, 8.394], [6.336, 5.099, 11.958], [8.543, 2.591, 11.727], [3.888, 0.28, 6.388], [4.923, 3.544, 5.81], [3.292, 8.66, 9.249], [9.679, 10.195, 7.665], [1.439, 0.99, 18.267], [2.768, 2.416, 20.823], [0.043, 2.407, 21.018], [4.173, 7.657, 21.313], [2.801, 0.659, 22.774], [8.052, 0.659, 22.774], [10.453, 4.282, 17.13], [3.862, 9.492, 17.347], [0.036, 5.904, 21.022], [8.046, 4.158, 22.789], [1.45, 4.089, 18.445], [3.921, 4.265, 19.185], [7.084, 1.571, 16.948], [9.191, 0.569, 19.058], [9.419, 4.154, 21.313], [2.796, 4.156, 22.784], [0.362, 0.652, 22.833], [9.216, 5.93, 17.151], [2.76, 5.902, 20.826], [5.469, 3.847, 15.28], [8.01, 5.902, 20.828], [7.768, 5.862, 18.657], [8.019, 2.418, 20.828], [0.043, 9.402, 21.014], [1.365, 7.696, 19.016], [9.161, 7.566, 19.207], [1.51, 2.407, 22.406], [8.049, 7.655, 22.779], [6.637, 7.64, 18.957], [5.608, 7.662, 22.843], [5.159, 7.738, 17.37], [10.148, 0.431, 17.157], [5.338, 2.634, 12.539], [6.685, 3.962, 18.547], [4.172, 4.158, 21.313], [6.761, 2.41, 22.41], [5.289, 9.406, 21.021], [9.595, 2.485, 17.309], [9.146, 4.21, 19.144], [1.298, 6.256, 16.881], [3.919, 7.55, 19.071], [6.332, 6.014, 17.117], [3.732, 5.751, 17.108], [0.358, 7.655, 22.838], [5.169, 4.302, 17.24], [5.612, 0.658, 22.836], [9.424, 7.653, 21.31], [5.605, 4.158, 22.842], [7.662, 9.376, 18.759], [4.178, 0.66, 21.309], [2.797, 7.655, 22.78], [6.756, 5.907, 22.413], [5.294, 2.411, 21.02], [7.962, 2.332, 18.648], [5.286, 5.91, 21.027], [2.413, 9.556, 18.647], [2.767, 9.405, 20.825], [2.532, 5.961, 18.717], [10.402, 7.676, 17.598], [5.209, 0.766, 15.431], [1.509, 9.402, 22.405], [1.634, 7.811, 14.494], [8.019, 9.405, 20.826], [2.737, 2.47, 18.755], [0.355, 4.154, 22.839], [9.429, 0.654, 21.308], [6.759, 9.407, 22.407], [3.822, 0.686, 19.222], [9.22, 0.606, 15.375], [1.505, 5.902, 22.41], [6.371, 9.395, 17.099], [5.216, 0.608, 17.532], [8.881, 1.688, 13.431], [9.02, 9.199, 17.247], [1.503, 0.921, 9.353], [0.754, 3.761, 15.335], [1.012, 9.349, 17.113], [2.945, 5.215, 14.304], [7.111, 1.761, 14.136], [4.158, 2.444, 17.335], [7.184, 9.34, 14.283], [5.443, 5.302, 13.72], [4.289, 7.506, 15.483], [7.073, 3.504, 12.166], [2.761, 6.621, 15.437], [1.942, 3.699, 13.92], [7.352, 0.453, 15.295], [6.568, 0.62, 19.125], [5.166, 2.272, 14.402], [3.194, 2.508, 14.191]]}, "structure_after_r2SCAN": {"cell_angstrom": [10.5, 10.5, 28.0], "elements": "O Si O O Si O O O O O O O Si Si O O Si Si O O Si O O O O O O Si Si O Si Si O Si Si Si O Si O O O Si Si O O O O O Si Si O O Si Si O O O O O O Si O O O O Si O O O O Si O O O O Hf O O Hf O O O O O O O Hf O O O O O O Hf O O O O Hf O O O Hf Hf O O Hf Hf O O O O O O O O Hf O Hf O Hf Hf O Hf O Hf O Hf O Hf Hf O Hf O O Hf O Hf Hf O O Hf O Hf Li O Li O O O O O O Li O Li Ti Ti Ti O Ti O", "tags": "111010100010011100000100100111111011000101011111000100100001010010110010122222112211112221212122112212111122211111121222122221212111212122211211111111111111111111", "positions_angstrom": [[2.167, 5.179, 9.98], [1.605, 8.084, 12.894], [0.008, 1.612, 10.217], [10.174, 3.996, 5.157], [4.618, 2.142, 11.101], [6.128, 1.006, 5.635], [5.642, 1.458, 10.078], [4.032, 7.667, 8.258], [0.287, 7.834, 7.473], [8.171, 8.088, 7.822], [3.483, 0.988, 11.398], [9.475, 1.37, 5.548], [5.433, 10.312, 6.529], [2.986, 3.951, 9.349], [9.77, 8.705, 9.837], [9.213, 0.102, 11.685], [9.619, 8.668, 8.223], [2.504, 10.096, 6.791], [2.319, 4.42, 5.535], [2.261, 8.677, 5.989], [0.765, 8.012, 5.928], [6.788, 6.837, 9.881], [1.303, 0.606, 6.418], [10.314, 9.224, 5.318], [7.925, 8.503, 11.77], [5.412, 8.695, 6.212], [7.575, 3.194, 5.459], [2.708, 6.473, 10.752], [3.974, 9.956, 11.761], [4.141, 3.474, 10.331], [6.611, 8.825, 12.728], [8.97, 1.415, 10.77], [10.186, 4.177, 9.77], [4.936, 7.294, 6.954], [5.885, 6.377, 11.197], [0.649, 3.093, 10.5], [6.409, 2.52, 7.761], [6.594, 1.3, 8.822], [6.242, 6.45, 7.401], [1.88, 2.769, 9.392], [8.523, 5.543, 8.381], [9.403, 9.025, 11.414], [10.264, 0.127, 6.202], [8.068, 1.132, 9.438], [1.174, 3.349, 11.996], [2.749, 9.216, 12.524], [5.772, 7.482, 12.417], [5.462, 9.994, 12.394], [9.132, 2.937, 5.865], [0.816, 5.0, 5.789], [6.099, 10.469, 8.012], [2.122, 7.763, 9.931], [6.217, 2.586, 6.136], [9.75, 4.507, 8.255], [2.031, 6.674, 12.18], [9.269, 3.171, 7.47], [0.504, 5.069, 7.387], [4.152, 6.164, 6.078], [0.719, 6.55, 5.225], [4.227, 9.282, 10.305], [3.755, 4.588, 6.308], [4.305, 6.374, 10.691], [2.544, 9.824, 8.383], [3.454, 4.271, 7.872], [0.14, 8.516, 12.325], [7.463, 6.754, 8.394], [6.295, 5.058, 11.935], [8.601, 2.6, 11.721], [3.888, 0.28, 6.388], [4.923, 3.544, 5.81], [3.258, 8.632, 9.236], [9.679, 10.195, 7.665], [1.428, 0.817, 17.995], [2.74, 2.223, 20.555], [0.014, 2.214, 20.75], [4.144, 7.464, 21.045], [2.772, 0.466, 22.506], [8.024, 0.466, 22.506], [10.413, 4.12, 16.918], [3.835, 9.282, 17.085], [0.008, 5.711, 20.754], [8.018, 3.965, 22.521], [1.44, 3.891, 18.189], [3.903, 4.078, 18.922], [7.086, 1.393, 16.711], [9.183, 0.38, 18.8], [9.391, 3.961, 21.045], [2.768, 3.963, 22.516], [0.334, 0.459, 22.565], [9.176, 5.762, 16.885], [2.732, 5.708, 20.558], [5.443, 3.701, 15.114], [7.982, 5.709, 20.56], [7.751, 5.691, 18.394], [7.991, 2.225, 20.56], [0.015, 9.209, 20.746], [1.336, 7.513, 18.743], [9.145, 7.403, 18.924], [1.482, 2.214, 22.138], [8.021, 7.462, 22.511], [6.62, 7.455, 18.706], [5.58, 7.469, 22.575], [5.149, 7.553, 17.142], [10.151, 0.268, 16.902], [5.29, 2.585, 12.457], [6.685, 3.782, 18.322], [4.144, 3.965, 21.045], [6.733, 2.217, 22.142], [5.261, 9.214, 20.753], [9.591, 2.31, 17.082], [9.148, 4.044, 18.876], [1.264, 6.039, 16.652], [3.896, 7.35, 18.817], [6.3, 5.825, 16.884], [3.696, 5.571, 16.863], [0.33, 7.462, 22.57], [5.142, 4.129, 17.068], [5.584, 0.465, 22.568], [9.396, 7.46, 21.042], [5.577, 3.965, 22.574], [7.664, 9.194, 18.493], [4.15, 0.467, 21.041], [2.769, 7.462, 22.512], [6.728, 5.714, 22.145], [5.265, 2.218, 20.752], [7.96, 2.153, 18.403], [5.258, 5.717, 20.759], [2.392, 9.369, 18.384], [2.739, 9.212, 20.557], [2.487, 5.777, 18.469], [10.383, 7.51, 17.308], [5.207, 0.57, 15.222], [1.481, 9.209, 22.137], [1.583, 7.69, 14.446], [7.991, 9.212, 20.558], [2.718, 2.277, 18.493], [0.327, 3.961, 22.571], [9.401, 0.461, 21.04], [6.731, 9.214, 22.139], [3.795, 0.486, 18.956], [9.251, 0.524, 15.106], [1.477, 5.709, 22.142], [6.343, 9.203, 16.885], [5.198, 0.4, 17.301], [8.962, 1.769, 13.464], [8.999, 9.048, 16.951], [1.572, 0.858, 9.425], [0.697, 3.573, 15.114], [0.997, 9.182, 16.869], [2.95, 5.021, 14.079], [7.098, 1.676, 13.953], [4.16, 2.253, 17.093], [7.164, 9.203, 14.168], [5.312, 5.163, 13.65], [4.3, 7.274, 15.219], [7.054, 3.445, 12.179], [2.76, 6.417, 15.231], [1.93, 3.506, 13.777], [7.382, 0.357, 15.075], [6.558, 0.439, 18.875], [5.111, 2.119, 14.282], [3.157, 2.29, 14.098]]}, "run_times": ["melt and quench of 2 cells with the learned potential PET-MAD, 64 runs (162 atoms): 2,114 to 5,623 s each on 4 vCPUs (AMD EPYC, Intel Xeon).", "r²SCAN relaxation, 128 runs (162 atoms): 72 to 1,006 s each on 16 vCPUs (AMD EPYC, Intel Xeon).", "HSE06 single point, 4 runs (162 atoms): 407 to 1,090 s each on 16 vCPUs (AMD EPYC, Intel Xeon)."]}